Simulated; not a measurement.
{"formula": "C15H12N4", "space_group": "P-1", "property": "relaxed structure and formation energy", "method": {"name": "r²SCAN+rVV10", "program": "dft", "known_error": "On molecular and organic crystals with hydrogen in our tests, none with a Hubbard U, it put 14 formation energies 0.1 eV per atom below their measured enthalpies, and made volumes 5% too small, on average. Its competing phases and elements may have used any of our builds. Put on one zero, their energies agreed within 0.13 meV per atom in nine of ten, but about one magnetic run in fifty ended in another state."}, "notes": ["The hull is built from a list of measured and predicted phases of these elements, in the same method. Most of those were relaxed by a learned potential and then loosely by DFT, which in a few left the potential's cell as it was.", "The formation energy leaves out zero-point energy, which matters with so much hydrogen.", "The cohesive energy is relative to free atoms, and not to free molecules.", "An organic compound can lie far above the hull and still keep, since its bonds change only over high barriers.", "The groups are judged by their atoms' distances, and leave out bonds to metals.", "A label such as C1 counts that element's sites, in the structure's order.", "The formation energy is relative to graphite, H₂ molecules and N₂ molecules.", "Our list of phases has no other structure of this formula, so none was compared.", "In a crystal of molecules, the gap in r²SCAN+rVV10 was typically 35 to 45% narrower than by G₀W₀ in our tests."], "structure": {"cell": {"a": 6.606, "b": 8.788, "c": 10.667, "alpha": 90.37, "beta": 103.27, "gamma": 99.64}, "sites": [["C", "2i", 0, 0.0255, 0.2505], ["C", "2i", 0.2023, 0.1467, 0.2854], ["C", "2i", 0.2052, 0.9084, 0.785], ["C", "2i", 0.2279, 0.2532, 0.1787], ["C", "2i", 0.232, 0.8065, 0.679], ["C", "2i", 0.2433, 0.1979, 0.0591], ["C", "2i", 0.2374, 0.65, 0.6956], ["C", "2i", 0.2359, 0.4118, 0.195], ["C", "2i", 0.2571, 0.2997, 0.9609], ["C", "2i", 0.253, 0.8638, 0.56], ["C", "2i", 0.2536, 0.5037, 0.0909], ["C", "2i", 0.2616, 0.561, 0.5933], ["C", "2i", 0.2699, 0.4002, 0.6101], ["C", "2i", 0.2692, 0.6677, 0.1071], ["C", "2i", 0.2772, 0.7648, 0.4643], ["H", "2i", 0.0059, 0.0492, 0.6686], ["H", "2i", 0.0091, 0.9516, 0.1701], ["H", "2i", 0.208, 0.2144, 0.3728], ["H", "2i", 0.2116, 0.8437, 0.8725], ["H", "2i", 0.2275, 0.5977, 0.7866], ["H", "2i", 0.2437, 0.0759, 0.0426], ["H", "2i", 0.2321, 0.4642, 0.2869], ["H", "2i", 0.2655, 0.2581, 0.8665], ["H", "2i", 0.2532, 0.9855, 0.5431], ["H", "2i", 0.2957, 0.8075, 0.3716], ["H", "2i", 0.3383, 1.0052, 0.806], ["H", "2i", 0.3362, 0.085, 0.3066], ["N", "2i", 0.2601, 0.4508, 0.9739], ["N", "2i", 0.2769, 0.2711, 0.6264], ["N", "2i", 0.2805, 0.6146, 0.4785], ["N", "2i", 0.286, 0.8001, 0.1218]], "relaxed_in": "r²SCAN+rVV10", "before_relaxation": {"source": "a measured one from the Crystallography Open Database", "space_group": "P-1", "cell": {"a": 6.884, "b": 8.868, "c": 10.965, "alpha": 90.47, "beta": 102.74, "gamma": 101.1}, "sites": [["C", "2i", 0.0031, 0.0397, 0.2521], ["C", "2i", 0.1949, 0.1647, 0.2835], ["C", "2i", 0.1954, 0.9027, 0.7826], ["C", "2i", 0.221, 0.2703, 0.1788], ["C", "2i", 0.2291, 0.8029, 0.6804], ["C", "2i", 0.2322, 0.2156, 0.0629], ["C", "2i", 0.2354, 0.6495, 0.6953], ["C", "2i", 0.2367, 0.4274, 0.1945], ["C", "2i", 0.2487, 0.3151, 0.9681], ["C", "2i", 0.2539, 0.8606, 0.5666], ["C", "2i", 0.2562, 0.5183, 0.0947], ["C", "2i", 0.2617, 0.562, 0.5971], ["C", "2i", 0.2686, 0.4012, 0.6125], ["C", "2i", 0.277, 0.6837, 0.1114], ["C", "2i", 0.2799, 0.7647, 0.4744], ["H", "2i", 0.0005, 0.0235, 0.6763], ["H", "2i", 0.0115, 0.9743, 0.1829], ["H", "2i", 0.1919, 0.2257, 0.3566], ["H", "2i", 0.1962, 0.8444, 0.8571], ["H", "2i", 0.2221, 0.6053, 0.7704], ["H", "2i", 0.2287, 0.1114, 0.0487], ["H", "2i", 0.2341, 0.4712, 0.2713], ["H", "2i", 0.2522, 0.2741, 0.8905], ["H", "2i", 0.253, 0.9637, 0.5524], ["H", "2i", 0.2962, 0.8069, 0.3991], ["H", "2i", 0.3074, 0.9906, 0.8027], ["H", "2i", 0.3119, 0.1162, 0.305], ["N", "2i", 0.2598, 0.466, 0.9805], ["N", "2i", 0.2728, 0.2744, 0.6264], ["N", "2i", 0.2832, 0.6157, 0.4859], ["N", "2i", 0.295, 0.8136, 0.1252]]}}, "values": {"formation_energy_eV_per_atom": 0.059, "energy_above_hull_meV_per_atom": 247, "cohesive_energy_eV_per_atom": 5.19, "band_gap_eV": 3.66, "gap_is_direct": true, "least_direct_gap_eV": 3.66, "density_g_per_cm3": 1.39, "volume_Å3_per_atom": 9.57, "magnetic_order": "none", "covalent_groups_of_non_metals_per_formula_unit": {"C15H12N4": 1}, "dimensions_of_bonding": 0, "is_polar": false, "nearest_neighbours_Å": {"C–H": 1.09, "C–N": 1.16, "C–C": 1.39}, "neighbours": {"C1, C2 and C3": "2 H at 1.09 to 1.10 Å (106 to 107° apart) and 2 C at 1.50 to 1.53 Å (C–C–C 113 to 115°)", "C4 and C5": "3 C at 1.39 to 1.50 Å", "C6, C7, C8 and C10": "1 H at 1.09 Å and 2 C at 1.39 to 1.40 Å (C–C–C 118 to 120°)", "C9 and C15": "1 H at 1.09 Å, 1 N at 1.33 Å and 1 C at 1.39 Å (N–C–C 124°)", "C11 and C12": "1 N at 1.34 Å and 2 C at 1.39 to 1.43 Å", "C13 and C14": "1 N at 1.16 Å and 1 C at 1.43 Å (N–C–C 179°)", "H1, H2, H3, H4, H5, H6, H7, H8, H9, H10, H11 and H12": "1 C at 1.09 to 1.10 Å", "N1 and N3": "2 C at 1.33 to 1.34 Å (116° apart)", "N2 and N4": "1 C at 1.16 Å"}, "lowest_mixture_of_other_formulas": [{"formula": "NH3", "space_group": "P2_13", "share_of_atoms": 0.516, "formation_energy_eV_per_atom": -0.365, "structure_is_from": "the Materials Project"}, {"formula": "C", "share_of_atoms": 0.484}], "energy_above_that_mixture_meV_per_atom": 247}, "measured": ["Measured at an unlisted temperature: a = 6.884 Å, b = 8.868 Å, c = 10.965 Å, α = 90.47°, β = 102.74° and γ = 101.10° (Deng et al., Crystal Growth & Design, 2012; COD 4506821). The relaxed volume is 7.2% smaller. In the measured cell, the relaxed fractional coordinates put every atom but H within 0.20 Å of its measured place, and every H within 0.36 Å. A measured place of H is often rough, above all where it was found with X-rays, which hardly see H and put it too near the atom that it is bonded to."], "notes_on_the_results": {"notes": ["DFT reaches this structure both by itself and after a learned potential has taken the relaxation's first steps. No distortion of lower symmetry was looked for, except any that an order of spins or orbitals brings, so the crystal may be unstable against one.", "Its volume ends 7% smaller than in the measured structure from which it began. The calculation leaves out thermal and zero-point expansion.", "The strongest bonds, judged by their lengths, form separate C₁₅H₁₂N₄ groups, and the shortest contact between those is H–H at 2.32 Å. Between atoms other than H it is N–N at 3.06 Å.", "No moments survive from a start with parallel spins.", "The band gap is direct, at the zone-boundary point k = (0, 0.5, 0). Here k is in the reciprocal axes of the conventional cell."]}, "run_times": {"relaxation_and_ground_state": ["The learned potential PET-MAD, first guess at the structure, which DFT may not use (62 atoms): 30 s on 4 vCPUs (Intel Xeon).", "r²SCAN+rVV10 single point, 2 runs (62 atoms, 18 k-points, spin-polarised): 14 to 17 s each on 16 vCPUs (AMD EPYC).", "r²SCAN+rVV10 relaxation, 5 runs (62 atoms): from 11 s (18 k-points, 2 steps) to 34 s (18 k-points, 17 steps) on 16 vCPUs (AMD EPYC), summing to 1.8 min.", "r²SCAN+rVV10 single point with band energies, 2 runs (62 atoms, 18 k-points): 11 s (bands at 15 k-points) and 23 s (bands at 82 k-points) on 16 vCPUs.", "Together these used 47 vCPU-minutes."]}}